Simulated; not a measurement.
{"formula": "Ni2PdGa", "space_group": "P4/mmm", "property": "relaxed structure and formation energy", "method": {"name": "r²SCAN", "program": "dft", "known_error": "On magnetic metals in our tests, it missed measured formation enthalpies by 0.08 eV per atom and volumes by 2% on average. Its competing phases and elements may have used any of our builds. Put on one zero, their energies agreed within 0.13 meV per atom in nine of ten, but about one magnetic run in fifty ended in another state."}, "notes": ["A learned potential took the relaxation's first steps, and DFT finished it. No distortion of lower symmetry was looked for, except any that an order of spins or orbitals brings, so the crystal may be unstable against one.", "The hull is built from a list of measured and predicted phases of these elements, in the same method. Most of those were relaxed by a learned potential and then loosely by DFT, which in a few left the potential's cell as it was.", "In our tests the cohesive energies of 22 transition metals missed by 0.4 eV per atom on average, and a compound carries its elements' errors in proportion.", "The states at the Fermi level are averaged over about 0.1 eV.", "Our list of phases has no other structure of this formula, so none was compared.", "r²SCAN can give a metal moments that are too large, or that the real one lacks, and can choose the wrong order."], "values": {"formation_energy_eV_per_atom": -0.296, "energy_above_hull_meV_per_atom": 85, "cohesive_energy_eV_per_atom": 4.36, "band_gap_eV": 0.0, "states_at_fermi_level_per_eV_per_atom": 0.57, "unenhanced_sommerfeld_coefficient_mJ_per_K2_per_mol_of_atoms": 1.34, "density_g_per_cm3": 9.87, "volume_Å3_per_atom": 12.35, "magnetic_order": "ferromagnetic", "kind_of_order_is_decided_in_this_method": true, "net_moment_μB_per_formula_unit": 0.91, "dimensions_of_bonding": 3, "is_polar": false, "nearest_neighbours_Å": {"Ni–Ni": 2.58, "Pd–Ga": 2.58}, "neighbours": {"Ni": "4 Ni at 2.58 Å, 4 Pd at 2.60 Å and 4 Ga at 2.60 Å [cuboctahedron]", "Pd": "4 Ga at 2.58 Å and 8 Ni at 2.60 Å [cuboctahedron]", "Ga": "4 Pd at 2.58 Å and 8 Ni at 2.60 Å [cuboctahedron]"}, "shortest_distances_of_other_pairs_Å": {"Pd–Pd": 3.65, "Ga–Ga": 3.65}, "lowest_mixture_of_other_formulas": [{"formula": "Ni3Ga", "space_group": "Pm-3m", "share_of_atoms": 0.5, "formation_energy_eV_per_atom": -0.278, "structure_is_from": "the Materials Project"}, {"formula": "Pd2Ga", "space_group": "Pnma", "share_of_atoms": 0.375, "formation_energy_eV_per_atom": -0.645, "structure_is_from": "the Materials Project"}, {"formula": "Ni", "share_of_atoms": 0.125}], "energy_above_that_mixture_meV_per_atom": 85}, "structure": {"cell": {"a": 3.649, "c": 3.71}, "sites": [["Ni", "2e", 0, 0.5, 0.5], ["Pd", "1a", 0, 0, 0], ["Ga", "1c", 0.5, 0.5, 0]], "relaxed_in": "r²SCAN", "before_relaxation": {"source": "a calculated one from the Alexandria database", "space_group": "P4/mmm", "cell": {"a": 3.698, "c": 3.741}, "sites": [["Ni", "2e", 0, 0.5, 0.5], ["Pd", "1a", 0, 0, 0], ["Ga", "1c", 0.5, 0.5, 0]]}}, "notes_on_the_results": {"notes": ["The formation energy is relative to ferromagnetic fcc Ni, fcc Pd (ferromagnetic in r²SCAN, unlike the real metal; the moments lower that metal by about 10 meV per Pd atom) and α-Ga.", "The relaxed crystal is itself among the listed phases, one built by analogy with a form of Ni₂PtGa."]}, "run_times": {"relaxation_and_ground_state": ["The learned potential PET-OMat, first guess at the structure, which DFT may not use (4 atoms): 11 s on 4 vCPUs (AMD EPYC).", "r²SCAN single point, 7 runs: from 5 s (4 atoms, 192 k-points, spin-polarised) to 49 s (8 atoms, 968 k-points, spin-polarised) on 4 vCPUs (AMD EPYC), summing to 2.6 min.", "r²SCAN single point, 2 runs (16 atoms, spin-polarised): 14 s (256 k-points, light settings) and 44 s (1,014 k-points) on 16 vCPUs (AMD EPYC).", "r²SCAN relaxation (4 atoms, 686 k-points, spin-polarised, 5 steps): 20 s on 4 vCPUs (AMD EPYC).", "r²SCAN relaxation, 3 runs (spin-polarised, 4 steps): from 18 s (4 atoms, 4,056 k-points) to 24 s (8 atoms, 968 k-points) on 16 vCPUs (AMD EPYC), summing to 63 s.", "r²SCAN single point, 6 runs (spin-polarised, light settings): from 23 s (8 atoms, 432 k-points) to 3.0 min (16 atoms, 6×6×6 k-mesh) on 4 vCPUs (AMD EPYC), summing to 7.2 min.", "r²SCAN single point with band energies (4 atoms, 4,056 k-points, bands at 370 k-points, spin-polarised): 12 s on 16 vCPUs (AMD EPYC).", "Together these used 77 vCPU-minutes."]}}